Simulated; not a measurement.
{"formula": "KHg2InF8", "space_group": "P-1", "property": "band gap", "method": {"name": "HSE06, without phonons or spin–orbit coupling, but for the values that name the coupling", "program": "dft", "known_error": "In our tests on 31 oxides and halides of Zn, Cd, Ga, In, Ge, Sn or Sb, HSE06's gap was nearly always narrower than the measured one, by 0.55 eV on average."}, "notes": ["The change that spin–orbit coupling makes to the gap is from HSE06 made self-consistent with it.", "Coordinates of k are in the reciprocal axes of the conventional cell."], "values": {"band_gap_eV": 3.89, "gap_type": "indirect", "valence_top_at": "zone-boundary point k = (0.5, 0, 0.5)", "conduction_bottom_at": "Γ", "least_direct_gap_eV": 4.11, "least_direct_gap_at": "Γ", "band_gap_with_spin_orbit_eV": 3.8, "least_direct_gap_with_spin_orbit_eV": 4.01}, "structure": {"cell": {"a": 4.257, "b": 5.514, "c": 7.699, "alpha": 93.95, "beta": 89.15, "gamma": 94.69}, "sites": [["K", "1a", 0, 0, 0], ["Hg", "2i", 0.4914, 0.4872, 0.7484], ["In", "1b", 0, 0, 0.5], ["F", "2i", 0.0537, 0.7593, 0.2794], ["F", "2i", 0.0368, 0.7513, 0.6866], ["F", "2i", 0.4489, 0.2264, 0.5216], ["F", "2i", 0.5168, 0.2683, 0.0318]], "relaxed_in": "r²SCAN", "starting_structure": "a calculated one from the Alexandria database"}, "ground_state": {"method": "r²SCAN", "program": "dft", "energy_above_hull_meV_per_atom": 47, "band_gap_eV": 2.59, "band_gap_with_spin_orbit_eV": 2.5, "magnetic_order": "none"}, "run_times": {"this_property": ["HSE06 single point, 2 runs (12 atoms): 5 s (24 k-points) and 18 s (64 k-points) on 16 vCPUs.", "HSE06+SOC single point (12 atoms, 24 k-points): 32 s on 16 vCPUs (AMD EPYC).", "Together these used 15 vCPU-minutes."]}}